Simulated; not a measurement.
{"formula": "CoAl3", "space_group": "Pnma", "property": "electric field gradients and quadrupole couplings", "method": {"name": "r²SCAN", "program": "dft", "known_error": "In our tests on 74 crystals, 83 quadrupole couplings of various elements lay typically 10% from the measured ones, and within 25% four times in five, though small ones can be far off."}, "notes": ["The gradients are for atoms at rest. Vzz is the tensor's principal value of largest size. A coupling is the size of eQVzz/h, for the isotope's tabulated quadrupole moment Q (Stone, IAEA, INDC(NDS)-0833, 2021). A site's number counts its element's sites in the structure's order.", "The remaining notes are on the crystal's structure and ground state.", "r²SCAN puts the magnetic metals Cr, Fe and Co too low in energy beside many of their compounds, so one that has been made can seem unstable, most of all where that element is among its competing phases."], "caution": "Some of these results are doubtful; see the notes after them.", "values": {"sites": {"Co": {"Vzz_1e21_V_per_m2": -2.71, "asymmetry": 0.32, "isotope": "59Co", "quadrupole_coupling_size_MHz": 27.5, "highest_NQR_line_MHz": 5.84}, "Al1": {"Vzz_1e21_V_per_m2": 4.48, "asymmetry": 0.37, "Vzz_axis": "along b", "isotope": "27Al", "quadrupole_coupling_size_MHz": 15.9, "highest_NQR_line_MHz": 4.65}, "Al2": {"Vzz_1e21_V_per_m2": 3.75, "asymmetry": 0.42, "Vzz_axis": "at 80° to its shortest bond (to Co)", "isotope": "27Al", "quadrupole_coupling_size_MHz": 13.3, "highest_NQR_line_MHz": 3.86}}}, "structure": {"cell": {"a": 6.827, "b": 7.348, "c": 4.475}, "sites": [["Co", "4c", 0.136, 0.25, 0.0609], ["Al", "4c", 0.4834, 0.25, 0.9269], ["Al", "8d", 0.1682, 0.5675, 0.9097]], "relaxed_in": "r²SCAN", "starting_structure": "a calculated one from the Alexandria database"}, "ground_state": {"method": "r²SCAN", "program": "dft", "energy_above_hull_meV_per_atom": 16, "magnetic_order": "none"}, "notes_on_the_results": {"notes": ["By Löwdin's projections, Al1's p orbital along the axis of Vzz holds 0.55 electrons, and the two across it 0.79 each on average; Al2's p orbital along the axis of Vzz holds 0.62 electrons, and the two across it 0.80 each on average. These counts move charge from anions to cations, so they compare only between sites with like neighbours, and to about 0.03 electron. In our tests such counts followed large changes of a gradient, but not always those of about 10%.", "At Co, a coarser mesh of k-points may change the gradient by up to a quarter, or by 0.04 × 10²¹ V/m² where it is small.", "The remaining notes are on the crystal's structure and ground state.", "The crystal lies 16 meV per atom above another structure of this formula, one built by analogy with a form of IrAl₃, in space group P6_3/mmc."]}, "run_times": {"this_property": ["r²SCAN single point with electric field gradients, 2 runs (16 atoms): 8 s (400 k-points) and 13 s (840 k-points) on 16 vCPUs (AMD EPYC).", "r²SCAN single point (16 atoms, 400 k-points): 7 s on 16 vCPUs (AMD EPYC).", "Together these used 7.5 vCPU-minutes."]}}